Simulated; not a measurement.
{"formula": "CdAlSbTe", "space_group": "R3m", "property": "point defect", "of": {"defect": "Si on Al's site"}, "method": {"name": "HSE06 supercell at one k-point, with the atoms held where r²SCAN+rVV10 left them after a search in PBEsol, and corrected for its size", "program": "VASP 6.6.1, with our DFT code for the band gap and the permittivities, and pydefect 0.10.1 for the correction", "known_error": "Twenty donors' levels were 0.13 eV from measured ones on average, but the eight deeper than 0.1 eV were 0.3 off and the worst 1.2."}, "notes": ["Charges from +1 to −3 were calculated, in a supercell of 48 atoms whose images lie 11.8 Å apart. There, at one mean-value k-point, away from Γ, VASP relaxed 21 defect structures with PBEsol, and then, with r²SCAN+rVV10, the best at each charge that the defect held. A relaxation stops, often at its first step in the second functional, once it is predicted to gain under 4 meV more in the first or 8 meV in the second, and that gain is counted. One that runs out of steps may have up to 50 meV left. The size correction (after Kumagai and Oba) uses a static permittivity of 11.0 to 11.6 by axis.", "Only the nearest neighbours are listed, so longer bonds may be left out.", "The remaining notes are on the crystal's structure and ground state.", "The gap in r²SCAN+rVV10 is typically 20 to 30% too narrow, by our tests.", "With spin–orbit coupling a gap in r²SCAN+rVV10 is usually too narrow, so it needn't be nearer the real one than the gap without."], "caution": "Some of these results are doubtful; see the notes after them.", "values": {"host_band_gap_eV": 1.78, "stable_charges": [1, 0, -1], "transition_levels": [{"charges": "+1/0", "above_valence_band_eV": 1.57, "below_conduction_band_eV": 0.21}, {"charges": "0/-1", "above_valence_band_eV": 1.67, "below_conduction_band_eV": 0.11}]}, "structure": {"cell": {"a": 4.44, "c": 22.177}, "sites": [["Cd", "3a", 0, 0, 0], ["Al", "3a", 0, 0, 0.4946], ["Sb", "3a", 0, 0, 0.1249], ["Te", "3a", 0, 0, 0.614]], "relaxed_in": "r²SCAN+rVV10", "starting_structure": "a calculated one from the Materials Project"}, "ground_state": {"method": "r²SCAN+rVV10", "program": "our DFT code", "energy_above_hull_meV_per_atom": 15, "magnetic_order": "none"}, "notes_on_the_results": {"notes": ["VASP then ran HSE06 on three of the defect's structures and on the perfect cell, with the atoms held. Those are the states that were stable in r²SCAN or might become so, and the hybrid hasn't tested any other charge. The valence-band top is the perfect cell's highest level, moved by r²SCAN's step from its k-point to the true top, and the gap of 1.8 eV is HSE06's by our DFT code. These values leave out spin–orbit coupling, which narrows the ground state's gap by 0.23 eV.", "As the Fermi level rises through the gap, the defect's charge goes from +1 to 0, then −1. (+1/0) lies 1.57 eV above the valence-band top and 0.21 eV below the conduction-band bottom. (0/−1) lies 1.67 eV above the valence-band top and 0.11 eV below the conduction-band bottom.", "Counting from the valence-band top, the study from r²SCAN+rVV10's energies, in the same gap, has (+1/0) at 1.48 eV; (0/−1) at 1.50 eV.", "At a charge of +1, it has 1 Te at 2.57 Å and 3 Sb at 2.64 Å, where Al had 1 Te at 2.65 Å and 3 Sb at 2.69 Å. At a charge of 0, with one unpaired electron and 67% of the atoms' spin on one Si and three Sb, it has 1 Te at 2.64 Å and 3 Sb at 2.70 Å, where Al had 1 Te at 2.65 Å and 3 Sb at 2.69 Å. At a charge of −1, it has 3 Sb at 2.69 Å and 3 Cd at 3.21 to 3.27 Å, where Al had 1 Te at 2.65 Å and 3 Sb at 2.69 Å (of which 1 Te is now 4.01 Å away), and lies 1.7 Å off the site.", "The charge 0 is stable by only 0.05 eV, which is within this method's error, so it may not be stable at all. The level (0/−1) lies so near the conduction-band bottom that the charge −1 may not be stable."]}, "run_times": {"this_property": ["Our DFT code, r²SCAN single point, 2 runs (4 atoms): 2 s (75 k-points) and 7 s (338 k-points) on 4 vCPUs.", "Our DFT code, r²SCAN single point with band energies, 3 runs (4 atoms): from 3 s (75 k-points, bands at 3 k-points) to 14 s (196 k-points, bands at 4 k-points) on 4 vCPUs (AMD EPYC), summing to 23 s.", "Our DFT code, HSE06 single point with band energies (4 atoms, 75 k-points, bands at 1 k-point): 25 s on 16 vCPUs (AMD EPYC).", "Our DFT code, r²SCAN DFPT Γ-point phonons, permittivity and Born charges with their ground state (4 atoms, 108 k-points, 432-point k-mesh for the density and further k-points of its own for the field's response): 3.5 min on 4 vCPUs (Intel Xeon).", "pydefect, finite-size charge corrections, 28 runs: 2 to 3 s each on 4 vCPUs, summing to 63 s.", "Its runs, timed or not, include those on the perfect crystal, and the semilocal search for the defect's structures."]}}